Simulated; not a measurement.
{"formula": "Ba2AlTaO6", "space_group": "Fm-3m", "property": "relaxed structure and formation energy", "method": {"name": "r²SCAN", "program": "dft", "known_error": "On oxides and halides in our tests, it missed measured formation enthalpies by 0.07 eV per atom and volumes by 1% on average. Its competing phases and elements may have used any of our builds. Put on one zero, their energies agreed within 0.13 meV per atom in nine of ten, but about one magnetic run in fifty ended in another state."}, "notes": ["A learned potential took the relaxation's first steps, and DFT finished it. No distortion of lower symmetry was looked for, except any that an order of spins or orbitals brings, so the crystal may be unstable against one.", "The values with spin–orbit coupling rest on a further run, with no atom moved. All the others leave it out.", "The hull is built from a list of measured and predicted phases of these elements, in the same method. Most of those were relaxed by a learned potential and then loosely by DFT, which in a few left the potential's cell as it was.", "In our tests the cohesive energies of 22 transition metals missed by 0.4 eV per atom on average, and a compound carries its elements' errors in proportion.", "The formation energy is relative to bcc Ba, fcc Al, bcc Ta and O₂ molecules.", "Our list of phases has no other structure of this formula, so none was compared.", "In a wide-gap oxide of Ti, V, Nb, Ta, Mo or W, the gap in r²SCAN is typically 0 to 15% below the measured edge of absorption, by our tests.", "With spin–orbit coupling a gap in r²SCAN is usually too narrow, so it needn't be nearer the real one than the gap without."], "structure": {"cell": {"a": 7.974}, "sites": [["Ba", "8c", 0.25, 0.25, 0.25], ["Al", "4a", 0, 0, 0], ["Ta", "4b", 0.5, 0.5, 0.5], ["O", "24e", 0.2479, 0, 0]], "relaxed_in": "r²SCAN", "before_relaxation": {"source": "a calculated one from the Alexandria database", "space_group": "Fm-3m", "cell": {"a": 8.056}, "sites": [["Ba", "8c", 0.25, 0.25, 0.25], ["Al", "4a", 0, 0, 0], ["Ta", "4b", 0.5, 0.5, 0.5], ["O", "24e", 0.2481, 0, 0]]}}, "values": {"formation_energy_eV_per_atom": -3.299, "energy_above_hull_meV_per_atom": 0, "cohesive_energy_eV_per_atom": 6.57, "band_gap_eV": 4.14, "gap_is_direct": true, "least_direct_gap_eV": 4.14, "density_g_per_cm3": 7.58, "volume_Å3_per_atom": 12.68, "magnetic_order": "none", "formation_energy_with_spin_orbit_eV_per_atom": -3.297, "band_gap_with_spin_orbit_eV": 4.03, "least_direct_gap_with_spin_orbit_eV": 4.03, "dimensions_of_bonding": 3, "is_polar": false, "nearest_neighbours_Å": {"Al–O": 1.98, "Ta–O": 2.01, "Ba–O": 2.82}, "neighbours": {"Ba": "12 O at 2.82 Å [BaO₁₂ cuboctahedron]", "Al": "6 O at 1.98 Å [AlO₆ octahedron]", "Ta": "6 O at 2.01 Å [TaO₆ octahedron]", "O": "1 Al at 1.98 Å, 1 Ta at 2.01 Å (Al–O–Ta 180°) and 4 Ba at 2.82 Å"}, "shortest_distances_of_other_pairs_Å": {"Ba–Al": 3.45, "Ba–Ta": 3.45, "Ba–Ba": 3.99, "Al–Ta": 3.99}, "lowest_mixture_of_other_formulas": [{"formula": "Ba5Ta4O15", "space_group": "P-3m1", "share_of_atoms": 0.4, "formation_energy_eV_per_atom": -3.315, "structure_is_from": "the Materials Project"}, {"formula": "BaAl2O4", "space_group": "P6_3", "share_of_atoms": 0.35, "formation_energy_eV_per_atom": -3.326, "structure_is_from": "the Materials Project"}, {"formula": "Ba4Ta2O9", "space_group": "P6_3/m", "share_of_atoms": 0.25, "formation_energy_eV_per_atom": -3.232, "structure_is_from": "the Materials Project"}], "energy_above_that_mixture_meV_per_atom": 0}, "notes_on_the_results": {"notes": ["Through its 12 O, Ba shares faces with 6 Ba, 4 Al and 4 Ta, and corners with 12 Ba. Through its 6 O, Al shares faces with 8 Ba, and corners with 6 Ta. Through its 6 O, Ta shares faces with 8 Ba, and corners with 6 Al.", "The relaxed crystal is itself among the listed phases, one from Alexandria.", "No moments survive from a start with parallel spins.", "The band gap is direct, at Γ."]}, "run_times": {"relaxation_and_ground_state": ["The learned potential PET-MAD, first guess at the structure, which DFT may not use (10 atoms): 11 s on 4 vCPUs (Intel Xeon).", "r²SCAN single point, 3 runs (10 atoms): from 6 s (7×7×7 k-mesh) to 7 s (4×4×4 k-mesh, spin-polarised) on 4 vCPUs (AMD EPYC), summing to 19 s.", "r²SCAN relaxation (10 atoms, 4×4×4 k-mesh, 5 steps): 10 s on 4 vCPUs (AMD EPYC).", "r²SCAN single point with band energies, 2 runs (10 atoms, 4×4×4 k-mesh): 6 s (bands at 2 k-points) and 13 s (bands at 32 k-points) on 4 vCPUs (AMD EPYC).", "r²SCAN+SOC single point with band energies (10 atoms, 4×4×4 k-mesh, bands at 5 k-points): 9 s on 4 vCPUs (AMD EPYC).", "r²SCAN+SOC single point with band energies (10 atoms, 4×4×4 k-mesh, with a search for the band edges over many further k-points): 6 s on 16 vCPUs (AMD EPYC).", "Together these used 6.1 vCPU-minutes."]}}